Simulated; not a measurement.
{"formula": "Na2MoO2F4·H2O", "space_group": "P2_12_12_1", "property": "spin–orbit splittings at the band edges", "method": {"name": "r²SCAN with spin–orbit coupling", "program": "dft", "known_error": "In our tests on 11 semiconductors with no atom heavier than tellurium, r²SCAN's split-off energies were typically 5% under the measured ones (in Carrier and Wei, arXiv:cond-mat/0403409), while its gaps are usually too narrow, and its spin splittings have had only one test against measurement (Sakano et al., arXiv:1205.3005)."}, "notes": ["The bands, and so the gap, were made self-consistent with spin–orbit coupling, with no atom moved.", "Coordinates of k are in the reciprocal axes of the conventional cell.", "The remaining notes are on the crystal's structure and ground state.", "In a wide-gap oxide of Ti, V, Nb, Ta, Mo or W, the gap in r²SCAN+rVV10 is typically 0 to 15% below the measured edge of absorption, by our tests."], "values": {"r²SCAN_gap_without_the_coupling_eV": 4.04, "r²SCAN_gap_with_the_coupling_eV": 4.03, "valence_top_at": "Γ", "conduction_bottom_at": "near k = (0.5, 0, 0.08)", "valence_spin_splitting_meV": 0, "valence_spin_splitting_coefficient_α_eV_Å": "under 0.05", "conduction_spin_splitting_meV": 0, "conduction_spin_splitting_coefficient_α_eV_Å": "under 0.05"}, "structure": {"cell": {"a": 5.312, "b": 5.703, "c": 18.575}, "sites": [["Na", "4a", 0.2346, 0.1731, 0.2495], ["Na", "4a", 0.2393, 0.7375, 0.3625], ["Mo", "4a", 0.2324, 0.2635, 0.6326], ["O", "4a", 0.0473, 0.9095, 0.875], ["O", "4a", 0.1398, 0.7174, 0.0491], ["O", "4a", 0.0982, 0.6754, 0.4781], ["H", "4a", 0.0688, 0.2365, 0.0106], ["H", "4a", 0.0842, 0.5083, 0.4867], ["F", "4a", 0.031, 0.4208, 0.3246], ["F", "4a", 0.0813, 0.4745, 0.1744], ["F", "4a", 0.1038, 0.9497, 0.6267], ["F", "4a", 0.1396, 0.2113, 0.7434]], "relaxed_in": "r²SCAN+rVV10", "starting_structure": "a measured one from the Crystallography Open Database"}, "ground_state": {"method": "r²SCAN+rVV10", "program": "dft", "energy_above_hull_meV_per_atom": 2, "magnetic_order": "none"}, "notes_on_the_results": {"notes": ["Without the coupling, neither edge is a threefold level that lies clear of the other bands, so no split-off energy is given.", "Spins at the valence edge: the band's two branches lie within 1 meV of each other. Near Γ they have no splitting that is linear in k, or one with a coefficient under 0.05 eV Å.", "Spins at the conduction edge: the band's two branches lie within 1 meV of each other. Near the zone-boundary point k = (0.5, 0, 0) they have no splitting that is linear in k, or one with a coefficient under 0.05 eV Å. The fit gives about 0.013, which is too small to be resolved here.", "The remaining notes are on the crystal's structure and ground state.", "Its volume ends 6% smaller than in the measured structure from which it began. The calculation leaves out thermal and zero-point expansion."]}, "run_times": {"this_property": ["r²SCAN single point (48 atoms, 18 k-points): 30 s on 4 vCPUs (AMD EPYC).", "r²SCAN single point (48 atoms, 64 k-points): 24 s on 16 vCPUs (AMD EPYC).", "r²SCAN single point with band energies, 2 runs (48 atoms, 18 k-points): 17 s (bands at 30 k-points) and 21 s (bands at 15 k-points) on 16 vCPUs (AMD EPYC).", "r²SCAN+SOC single point with band energies (48 atoms, 18 k-points, with a search for the band edges over many further k-points): 4.1 min on 16 vCPUs (AMD EPYC).", "Together these used 84 vCPU-minutes."]}}